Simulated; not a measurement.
{"formula": "Cu4O3", "space_group": "I4_1/amd", "property": "the gap and the moments in HISS, a hybrid with two range separations", "method": {"name": "a middle-range hybrid, starting from the crystal as relaxed in r²SCAN", "program": "dft", "run_in": "HISS", "in_general": "HISS has exact exchange only at middle range (Lucero et al., 2012). Spin–orbit coupling and zero-point motion are left out. Allowing for those, in our tests it usually beat HSE06 in main-group semiconductors above 1.5 eV (tetrahedral ones mostly within 0.3), copper and silver halides, and wide-gap ionic crystals, though there it stays too narrow. Narrower gaps were too wide, and transition-metal oxides' by up to 3 eV. The DFT code gives the levels and the moments, and our own scripts find the band edges among them.", "caveats": ["The authors of HISS fitted its three parameters partly to the band gaps of a small set of solids, and this crystal may have been among them."]}, "notes": ["The DFT code calculated the crystal as relaxed in r²SCAN, with no atom moved and in its magnetic order, in HISS, which has exact exchange only at middle range, on PBE: at most 36%, where two electrons are 0.8 Å apart, and none where they meet or are far apart."], "structure": {"origin_choice": 2, "cell": {"a": 5.799, "c": 9.846}, "sites": [["Cu", "8c", 0, 0, 0], ["Cu", "8d", 0, 0, 0.5], ["O", "4a", 0, 0.75, 0.125], ["O", "8e", 0, 0.25, 0.1366]], "relaxed_in": "r²SCAN", "starting_structure": "a measured one from the Crystallography Open Database"}, "values": {"band_gap_by_HISS_in_eV": 3.4, "excess_of_the_least_direct_gap_over_the_band_gap_by_HISS_in_eV": 0}, "notes_on_the_results": {"notes": ["Band gap (HISS): 3.40 eV, direct. That is in the zone of the magnetic cell, which is twice as large as the crystal's primitive cell and folds its bands. r²SCAN's own gap is 0.60 eV, and its least direct gap is 0.72 eV.", "Moments in HISS: Cu1 0.74 (0.57 before) μB, with a net moment of 0.00 μB per formula unit."]}, "run_times": {"this_calculation": ["HISS single point with band energies (28 atoms, 32 k-points, bands at 1 k-point, spin-polarised): 5.5 min on 32 vCPUs (AMD EPYC)."]}}